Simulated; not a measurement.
{"formula": "MoCr2Si6", "space_group": "C222", "property": "large polarons", "method": {"name": "r²SCAN, by Fröhlich's model and Feynman's solution of it, from the band masses, the Born charges and the vibrations at Γ", "program": "dft", "known_error": "In our tests on six simple semiconductors and halides, the electrons' coupling lay within 20% of the value that follows from measurements in five (listed by Devreese, arXiv:cond-mat/0004497) and was half of it in CuCl (whose measured phonon we took from memory), and holes, edges of d or f bands and compounds of Pb, Bi or Po weren't tested."}, "notes": ["Masses are in electron masses, at the polar phonons' energy from each band edge, and α is the Fröhlich coupling. The model leaves out short-range forces, which can trap a carrier whatever its α.", "Here k is in the reciprocal vectors of the cell that is given.", "The remaining notes are on the crystal's structure and ground state.", "r²SCAN puts the magnetic metals Cr, Fe and Co too low in energy beside many of their compounds, so one that has been made can seem unstable, most of all where that element is among its competing phases.", "In an intermetallic compound, boride, carbide or silicide of a transition metal, the gap in r²SCAN can be too wide as well as too narrow."], "caution": "Some of these results are doubtful; see the notes after them.", "structure": {"cell": {"a": 4.468, "b": 7.693, "c": 6.399}, "sites": [["Mo", "2a", 0, 0, 0], ["Cr", "4k", 0.25, 0.25, 0.6649], ["Si", "4g", 0, 0.3335, 0], ["Si", "8l", 0.2442, 0.4154, 0.3392]], "relaxed_in": "r²SCAN", "starting_structure": "a calculated one from the Alexandria database"}, "values": {"electron_frohlich_coupling": null, "electron_polaron_binding_meV": null, "electron_polaron_mass_m_e": null, "hole_frohlich_coupling": 0.271, "hole_polaron_binding_meV": 15, "hole_polaron_mass_m_e": 0.84, "mean_longitudinal_polar_phonon_meV": 54}, "ground_state": {"method": "r²SCAN", "program": "dft", "energy_above_hull_meV_per_atom": 48, "magnetic_order": "none"}, "notes_on_the_results": {"notes": ["ε∞ is 27.02 and ε₀ is 55.1, and 1/ε∞ − 1/ε₀, as a mean over directions, is 0.0189. The longitudinal polar modes that screen most lie between 38 and 61 meV.", "Electrons, at the zone-boundary point k = (0.5, 0.5, 0): the conductivity mass is 0.72, and α uses ⟨√m⟩² = 0.74. Summed over the polar modes, α is 0.26, and with a mean phonon of 54 meV the length √(ħ/2mω) is 9.8 Å. The polaron is bound by 14.1 meV, and its mass is 0.75. None of these numbers for the electrons counts as a value, since in r²SCAN another valley at the zone-boundary point k = (0, 1, 0), or a flat stretch of the band, lies within 0.05 eV of their edge, and the model leaves that out.", "Holes, at the zone-boundary point k = (0.5, 0.5, 0.5): the conductivity mass is 0.80, and α uses ⟨√m⟩² = 0.81. Summed over the polar modes, α is 0.27, and with a mean phonon of 54 meV the length √(ħ/2mω) is 9.4 Å. The polaron is bound by 14.6 meV, and its mass is 0.84. Another valley at a point near k = (0, 1, 0.5), 0.10 eV further from the gap, is left out.", "With so narrow a calculated gap, ε∞ and a light band's mass can be far off, and the polarons' values with them."]}, "run_times": {"this_property": ["r²SCAN DFPT Γ-point phonons, permittivity and Born charges with their ground state (9 atoms, 360 k-points, further k-points of its own for the field's response): 86 s on 16 vCPUs (Intel Xeon).", "r²SCAN single point with band energies, 8 runs (9 atoms, 192 k-points): from 10 s (bands at 4 k-points) to 24 s (bands at 91 k-points) on 4 vCPUs (Intel Xeon), summing to 2.1 min.", "Together these used 31 vCPU-minutes."]}}